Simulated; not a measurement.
{"formula": "Sr5Nb4O15", "space_group": "P-3c1", "property": "a calculation that gave no result", "of": {"calculation": "a search for hops in a learned potential", "settings": {"ion": "O", "by": "vacancy"}}, "method": {"name": "a search for hops in a learned potential, for the crystal as relaxed in r²SCAN", "program": "UPET 0.3.1, and the DFT code"}, "notes": ["The remaining notes are on the crystal's structure and ground state.", "In a wide-gap oxide of Ti, V, Nb, Ta, Mo or W, the gap in r²SCAN is typically 0 to 15% below the measured edge of absorption, by our tests."], "structure": {"cell": {"a": 5.671, "c": 22.955}, "sites": [["Sr", "2a", 0, 0, 0.25], ["Sr", "4d", "1/3", "2/3", 0.0297], ["Sr", "4d", "1/3", "2/3", 0.3584], ["Nb", "4c", 0, 0, 0.0906], ["Nb", "4d", "1/3", "2/3", 0.1972], ["O", "6f", 0.4571, 0, 0.25], ["O", "12g", 0.1025, 0.3322, 0.4444], ["O", "12g", 0.12, 0.3321, 0.6539]], "relaxed_in": "r²SCAN", "starting_structure": "a measured one from the Crystallography Open Database"}, "ground_state": {"method": "r²SCAN", "program": "dft", "energy_above_hull_meV_per_atom": 0, "magnetic_order": "none"}, "notes_on_the_results": {"notes": ["No barrier is given for O by vacancies, since the search in the learned potential failed to reach the saddle of a hop that may decide the barrier, and a second search, in PET-OMat, gave no sound path either. So DFT had no sound path to calculate. The search ran in the learned potential PET-MAD, in a supercell of 144 atoms that repeats every 9.8 Å, with the crystal's lattice held. The vacancy and its saddles were then relaxed again in a cell of 288 atoms (9.8 Å), whose energies are given. The potential has no notion of charge. The vacancy is split, with one O between two empty sites, O2 and O3, that lie 2.75 Å apart (that O has 2 Nb at 1.98 to 2.22 Å and 2 Sr at 2.65 to 2.73 Å). It is 0.66 eV higher at O1. A plain vacancy at O2 or O3 isn't stable. Energies are counted from the vacancy's lowest form. The vacancy's lowest hops are one from the split form on O2/O3 to the split form on O2/O3, in which 3 atoms move together, by 3.05, 0.86 and 0.86 Å, with its saddle at 0.62 eV; one from the split form on O2/O3 to O1, in which 2 atoms move, but not in step, by 2.75 and 1.97 Å, at 0.77 eV; one from the split form on O2/O3 to the split form on O2/O3, in which 4 atoms move, but not in step, by 2.88, 2.85, 1.97 and 0.86 Å, at 0.98 eV; one from the split form on O2/O3 to O1, in which 3 atoms move, but not in step, by 2.86, 2.77 and 1.97 Å, at 1.29 eV; one from the split form on O2/O3 to the split form on O2/O3, in which 4 atoms move, but not in step, by 3.05, 2.91, 0.86 and 0.86 Å, at 2.18 eV. Of 34 candidate hops, 10 were followed to a saddle. The search dropped 4 of the 34 beforehand, for lying over about 8 eV halfway or for sliding to another resting place. As the potential relaxes them, without DFT, the hops that it followed to a saddle cross the crystal along c at 0.77 eV, which is at best an upper limit. That figure doesn't count as a value. Halfway along, and roughly relaxed by the potential in the smaller cell, 2 hops whose saddles weren't reached lie at 0.10 eV and 0.15 eV. The search broke down there, so that is no result. The search was then repeated with PET-OMat as the potential. As the potential relaxes them, without DFT, the hops that it followed to a saddle cross the crystal in the ab plane at 0.94 eV, which is at best an upper limit. That figure doesn't count as a value. Halfway along, and roughly relaxed by the potential in the smaller cell, 2 hops whose saddles weren't reached lie at 0.13 eV and 0.27 eV. The search broke down there, so that is no result. Every barrier, place, length and energy here, but the perfect crystal's, comes from structures that the learned potential relaxed and DFT didn't. Fixed settings of the search for hops, unless a run says otherwise: BFGS relaxes the defect's forms to 0.015 eV/Å or for 150 steps, whichever comes first. Each hop is first relaxed halfway along, in up to 5 of the roomiest ways past the atoms in between. Only hops that may bear on a barrier, and a few more, get a band, by one of those ways. Another way gets one only if its middle lies below that band's top, so a lower way can be missed. A band starts with 5 to 9 images between its ends, and has springs of 1 eV/Å² and the improved tangent. FIRE moves it to 0.3 eV/Å or for 25 steps, and then, with its top image climbing and looser limits for the others, to 0.04 eV/Å or for 80 steps. A band that passes a resting place is split there. A top image that hasn't settled is then moved on its own, by BFGS. A hop is given up if its ends relax to other places, if over 0.12 eV/Å is left on its top image, or if an atom jumps over 2.2 Å between images. In a larger cell BFGS relaxes each form and saddle to 0.01 eV/Å or for 110 steps, with a saddle kept from moving along its unstable mode, or along its band if none is found. It counts as lost there if its fastest atom's distance to one of its 4 nearest neighbours changes by over 0.3 Å. Any band still running 120 minutes into the search is stopped, and so is any relaxation at 180 minutes. Fixed settings of the denser bands in PET-MAD: up to 12 hops that still have no saddle, and may decide the easiest path or the barrier that was asked for, get such bands from two starts, and keep the lower. Those have 7 to 35 images between their ends, whatever number the run has set, and springs of 5 eV/Å². FIRE moves them whole for up to 250 steps, and only then do their top images climb, by BFGS. They are given up 220 minutes into the search, and in this potential the search's other two limits on time are 180 minutes longer than usual. Within one search, any second potential only recalculates the energies, with no atom moved, and its figures aren't given here."]}, "run_times": {"this_calculation": ["The learned potential PET-MAD, relaxations and nudged elastic bands for a vacancy's hops, then single points of the smaller cell in PET-OMat (143 atoms, at least 10 paths, minima and saddles relaxed again with 287 atoms): 3.5 h on 16 vCPUs (AMD EPYC).", "The learned potential PET-OMat, relaxations and nudged elastic bands for a vacancy's hops, then single points of the smaller cell in PET-MAD (143 atoms, at least 15 paths, minima and saddles relaxed again with 287 atoms): 2.1 h on 16 vCPUs (AMD EPYC).", "Together these used 89 vCPU-hours."]}}